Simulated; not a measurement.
{"formula": "K2IrCl4F2", "space_group": "I4/mmm", "property": "effective masses", "method": {"name": "r²SCAN without spin–orbit coupling or phonons, as the bare bands' conductivity masses, averaged over each edge's carriers at 300 K", "program": "The DFT code and BoltzTraP2 26.3.1"}, "notes": ["A carrier's mass is the harmonic mean over directions.", "The distance to the next band is the least at one k-point, among the states within 0.1 eV of the edge.", "The masses are averaged over magnetic domains.", "Spin–orbit coupling on its heavy atoms can change the masses markedly.", "The moments are held in their order, which a real crystal may have lost at 300 K. Another order, even of nearly the same energy, can halve or double a heavy mass.", "Values are capped at 50 mₑ. A heavier mass is only rough, and the interpolation's noise can make it far too light.", "The remaining notes are on the crystal's structure and ground state.", "The magnetic orders were compared without spin–orbit coupling, which is strong on Ir, and can change which is lowest.", "r²SCAN can choose the wrong magnetic order, or give one to a crystal that really has none."], "caution": "Some of these results are doubtful; see the notes after them.", "values": {"electron_mass_mₑ": "over 50", "electron_masses_by_direction_mₑ": {"in the ab plane": "over 50", "along c": 29}, "electron_density_of_states_mass_mₑ": 20, "effective_density_of_conduction_states_at_300_K_per_cm3": 2.2e+21, "distance_to_the_next_conduction_band_of_its_spin_eV": 1.61, "hole_mass_mₑ": 4.2, "hole_masses_by_direction_mₑ": {"in the ab plane": 5.4, "along c": 3.0}, "hole_density_of_states_mass_mₑ": 5.1, "effective_density_of_valence_states_at_300_K_per_cm3": 2.9e+20, "distance_to_the_next_valence_band_of_its_spin_eV": 0.23}, "structure": {"cell": {"a": 6.887, "c": 8.876}, "sites": [["K", "4d", 0, 0.5, 0.25], ["Ir", "2a", 0, 0, 0], ["Cl", "8h", 0.2395, 0.2395, 0], ["F", "4e", 0, 0, 0.2178]], "relaxed_in": "r²SCAN", "starting_structure": "a calculated one, made by putting other elements into a structure from the Materials Project or the Crystallography Open Database and relaxing it with the learned potential PET-OMat"}, "ground_state": {"method": "r²SCAN", "program": "dft", "energy_above_hull_meV_per_atom": 21, "magnetic_order": "antiferromagnetic"}, "notes_on_the_results": {"notes": ["Electrons: 140 mₑ in the ab plane and 29.2 along c, with a harmonic mean of 62. Their density-of-states mass, with all bands and valleys, is 19.9 mₑ. At the edge's own wavevector, the next band of its spin lies 2.09 eV higher. Among the states within 0.1 eV of the edge, that vertical distance falls to about 1.61 eV.", "The gap of these bands, 0.37 eV, is well under HSE06's, 1.77, so their edges may be other states than the real ones, or have other shapes.", "The magnetic cell is twice as large as the crystal's primitive cell. That folds the bands, so the next band can be the same one, brought from another wavevector.", "The remaining notes are on the crystal's structure and ground state.", "In its magnetic order, a distortion strains the crystal by up to 2.9% and shifts atoms by up to 0.05 Å, which is averaged out in the structure that is given.", "Without a U, the gap in r²SCAN of a compound with moments on an open d shell can be several times too narrow."], "on_the_method": {"known_error": "We have no test on magnets or on bands as narrow as its electrons' and holes', whose masses depend strongly on the functional, and whose real carriers often hop as small polarons."}}, "run_times": {"this_property": ["r²SCAN single point with band energies, 5 runs (18 atoms, 108 k-points, spin-polarised): from 9 s (bands at 1 k-point) to 2.4 min (bands at 320 k-points) on 16 vCPUs, summing to 4.0 min.", "BoltzTraP2, band interpolation and Boltzmann transport (18 atoms, 8 bands, 79 irreducible k-points): 4 s on 4 vCPUs (Intel Xeon).", "Together these used 65 vCPU-minutes."]}}